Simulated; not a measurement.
{"series": "cyclo[C(CHCH)CHCHCHCH]* + O* → cyclo[C(CHCH)CCHCHCH]* + OH*, on the clean faces of conductors", "what_changes": "the face", "about": "These values are gathered from the members' own records, and the series may have further members that aren't given here. A pair of members is compared in the methods that have both. The methods disagree on it if two put it in opposite orders, each by more than any stated margin, and it's otherwise too close to tell if one is within that margin. Signs are counted likewise. A percentage is null where the mean size is within the margin. Agreement between methods doesn't show that they're right.", "quantities": [{"quantity": "the reaction's energy, in eV", "methods_and_checks": ["Plane-wave PAW DFT. rev-vdW-DF2 made the structures and vibrations, from starts that learned potentials proposed, and r²SCAN+rVV10, optB88-vdW and RPBE are single points on those structures. optB88-vdW is close kin to rev-vdW-DF2, so their agreement shows little, and RPBE has no dispersion, so it binds large fragments too weakly. A star marks what is adsorbed. Each fragment is alone in its cell on a clean face, where a film that grows is crowded and rough. Energies are electronic, with no zero-point energy unless they say so. Against 9 binding energies of H, O and small molecules on Ru, Rh and Ir, derived from measurements, the mean absolute error was 0.33 eV (29% of the mean size) in rev-vdW-DF2, 0.49 (43%) in r²SCAN+rVV10, 0.33 (29%) in optB88-vdW and 0.29 (25%) in RPBE. In rev-vdW-DF2, all of them were too strong. RPBE's error is mostly that of NH₃ and two alkanes, which it binds too weakly or not at all. In rev-vdW-DF2, 7 differences between them of over 0.2 eV (0.61 on average) were 25% off, and 100% had the right sign. So rev-vdW-DF2 missed our pass mark (0.2 eV and 25%, with differences under 50% off and 85% right in sign). Trends between faces are barely tested. No measured case had a halogen, a precursor or a large ligand, or was on Mo or a compound."], "members": [{"member": "Ir(211)", "rev-vdW-DF2": 0.02, "r²SCAN+rVV10": -0.14, "optB88-vdW": 0.16, "RPBE": 0.42}, {"member": "Rh(211)", "rev-vdW-DF2": -0.22, "r²SCAN+rVV10": -0.39, "optB88-vdW": -0.11, "RPBE": 0.15}], "agreement": {"margin": 0.05, "all methods but RPBE": {"on_each_member's_sign": {"agree": 1, "disagree": 1}, "on_each_pair's_order": {"agree": 1, "disagree": 0}}, "all methods": {"on_each_member's_sign": {"agree": 0, "disagree": 2}, "on_each_pair's_order": {"agree": 1, "disagree": 0}}, "r²SCAN+rVV10 against rev-vdW-DF2": {"on_each_member's_sign": {"agree": 1, "disagree": 0, "too_close_to_tell": 1}, "on_each_pair's_order": {"agree": 1, "disagree": 0}, "mean_difference": -0.165, "mean_absolute_difference_as_percent_of_the_mean_size": 137.5, "mean_absolute_difference_in_changes_between_members_as_percent_of_their_mean_size": 4.2}, "optB88-vdW against rev-vdW-DF2": {"on_each_member's_sign": {"agree": 1, "disagree": 0, "too_close_to_tell": 1}, "on_each_pair's_order": {"agree": 1, "disagree": 0}, "mean_difference": 0.125, "mean_absolute_difference_as_percent_of_the_mean_size": 104.2, "mean_absolute_difference_in_changes_between_members_as_percent_of_their_mean_size": 12.5}, "RPBE against rev-vdW-DF2": {"on_each_member's_sign": {"agree": 0, "disagree": 1, "too_close_to_tell": 1}, "on_each_pair's_order": {"agree": 1, "disagree": 0}, "mean_difference": 0.385, "mean_absolute_difference_as_percent_of_the_mean_size": 320.8, "mean_absolute_difference_in_changes_between_members_as_percent_of_their_mean_size": 12.5}}}, {"quantity": "the barrier, as the rise from the reactants to the highest of them, the top and the products, in eV", "methods_and_checks": ["Plane-wave PAW DFT. rev-vdW-DF2 made the structures and vibrations, from starts that learned potentials proposed, and r²SCAN+rVV10, optB88-vdW and RPBE are single points on those structures. optB88-vdW is close kin to rev-vdW-DF2, so their agreement shows little, and RPBE has no dispersion, so it binds large fragments too weakly. A star marks what is adsorbed. Each fragment is alone in its cell on a clean face, where a film that grows is crowded and rough. Energies are electronic, with no zero-point energy unless they say so. Against 15 barriers of small molecules on Ru, Rh, Ir and NiAl, derived from measurements (three are those of functionals that match molecular beams, one of them RPBE), the mean absolute error was 0.41 eV (46% of the mean size) in rev-vdW-DF2, 0.50 (55%) in r²SCAN+rVV10, 0.35 (39%) in optB88-vdW and 0.16 (18%) in RPBE. On average rev-vdW-DF2 put the 7 from the gas 0.56 eV (77%) too low, the 5 splittings on the surface 0.29 eV (31%) too low and the 3 recombinations 0.28 eV (22%) too high. In rev-vdW-DF2, 29 differences between them of over 0.2 eV (0.87 on average) were 58% off, and 86% had the right sign. So rev-vdW-DF2 missed our pass mark (0.2 eV and 25%, with differences under 50% off and 85% right in sign). RPBE met it. Trends between faces are barely tested. No measured case had a halogen, a precursor or a large ligand, or was on Mo or a silicide."], "members": [{"member": "Ir(211)", "rev-vdW-DF2": 1.92, "r²SCAN+rVV10": 2.02, "optB88-vdW": 1.92, "RPBE": 2.07}, {"member": "Rh(211)", "rev-vdW-DF2": 0.98, "r²SCAN+rVV10": 1.0, "optB88-vdW": 1.06, "RPBE": 1.41}], "agreement": {"margin": 0.05, "all methods but RPBE": {"on_each_member's_sign": {"agree": 2, "disagree": 0}, "on_each_pair's_order": {"agree": 1, "disagree": 0}}, "all methods": {"on_each_member's_sign": {"agree": 2, "disagree": 0}, "on_each_pair's_order": {"agree": 1, "disagree": 0}}, "r²SCAN+rVV10 against rev-vdW-DF2": {"on_each_member's_sign": {"agree": 2, "disagree": 0}, "on_each_pair's_order": {"agree": 1, "disagree": 0}, "mean_difference": 0.06, "mean_absolute_difference_as_percent_of_the_mean_size": 4.1, "mean_absolute_difference_in_changes_between_members_as_percent_of_their_mean_size": 8.5}, "optB88-vdW against rev-vdW-DF2": {"on_each_member's_sign": {"agree": 2, "disagree": 0}, "on_each_pair's_order": {"agree": 1, "disagree": 0}, "mean_difference": 0.04, "mean_absolute_difference_as_percent_of_the_mean_size": 2.8, "mean_absolute_difference_in_changes_between_members_as_percent_of_their_mean_size": 8.5}, "RPBE against rev-vdW-DF2": {"on_each_member's_sign": {"agree": 2, "disagree": 0}, "on_each_pair's_order": {"agree": 1, "disagree": 0}, "mean_difference": 0.29, "mean_absolute_difference_as_percent_of_the_mean_size": 20.0, "mean_absolute_difference_in_changes_between_members_as_percent_of_their_mean_size": 29.8}}}]}